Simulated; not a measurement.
{"film": "amorphous In–Ga–Zn oxide (In:Ga:Zn = 5:1:3)", "defect": "one added H", "method": "Plane-wave PAW DFT in VASP 6.6.1, with the potentials In_d, Ga_d_GW, Zn, O and H, at 450 eV, in a periodic amorphous cell of about 72 metal atoms, made self-consistent at the one k-point (¼, ¼, ¼). Each run begins with a rough one in PBEsol, which in a charged cell gives a BRMIX warning, as it starts from neutral atoms. Every run is a single point at a structure that r²SCAN relaxed in our DFT code, in a cell that a learned potential had quenched. A defect's structure is a minimum from a search about one site. It needn't be the lowest there, nor its charge the stable one. The cell has one defect for about 100 O, and a uniform background cancels any charge. Its O are matched to the perfect film's by the least movement, which also names any vacant site, and a distance from the defect is from the nearest of that site and its H. r²SCAN and LAK are meta-GGAs, and HSE06 is a screened hybrid. A quadrupole coupling, as NMR sees it, is C_Q = eQV_zz/h, where V_zz is the largest principal value in size of the electric field gradient at the nucleus, with the atoms at rest and no spin. η is that tensor's asymmetry, from 0 to 1, and near 1 the sign of C_Q means little. Q is 2.85783 for ²H, −25.58 for ¹⁷O, 772 for ¹¹⁵In, 107 for ⁷¹Ga and 122 for ⁶⁷Zn, in mb (Pyykkö, Mol. Phys. 116, 1328, 2018), the last good to 8%. The cores are frozen, so their polarisation is left out. The atoms described are any H, any hydroxyl's O, the nearest metal to any H on metal and, where electrons are trapped, the nearby metal or pair of metals whose spheres gain most s electrons in r²SCAN. Beside an H, those must also match the metals that hold the electrons in our DFT code. If that leaves no O or no metal, the most changed one is added, which is that within 4 Å whose 1s level the defect moves most, up or down. In, Ga and Zn count as bonded to O within 2.65, 2.35 and 2.5 Å, and to H within 2.45, 2.2 and 2.25, and H to O within 1.3.", "film's_making": "The film is modelled by 6 cubic, periodic and stoichiometric cells of 168 atoms, with no surface and no hydrogen of their own. A learned potential cooled each from a melt, at 10 K/ps from 1,900 to 700 K, at no pressure. 2 more of this film's cells were dropped for beginning to crystallise. r²SCAN relaxed the cells to zero pressure, though a cube keeps a shear stress of about 1 GPa, and aged them: it put a vacancy (neutral, and +2) or a proton at each O, or a hydride beside each metal atom, relaxed, undid that and relaxed again, and kept any form that was over 0.04 eV lower with no O–O or metal–metal bond. A wider search can still find lower ones. A sputtered or ALD film isn't made so, and its structure may differ.", "known_errors": "Against PySCF's r²SCAN with all electrons in 11 small molecules, the gradients at In, Ga and Zn were on average 10 to 12% too small with the usual potentials, and 2 to 4% with semicore ones, which free the next s and p shells. With either they were about 4% too small at O, and 3% too large at H. In four cells of amorphous InGaZnO₄, semicore potentials raised In's by 10%, Ga's by 9% and Zn's by 4%. No value here is corrected for that. In five defects' cells with the usual potentials, a cutoff of 600 eV or four k-points moved an element's in r²SCAN by under 1% on average. No larger cell was tried, and no second code has repeated a film.", "lab_check": "Against seven measured couplings of Zn, Ga and O in crystalline oxides and hydroxides, r²SCAN's median miss was 20%, which misses our bar of 15%, LAK's 20% and HSE06's 18%. r²SCAN's were 20 to 26% too small at three Ga, 43% at the one Zn, and up to 17% too large at three O. With semicore potentials, which we tried afterwards, its median miss was 18%. We found none at In or H, or in a film.", "series": "Quadrupole couplings: added H atoms in amorphous In–Ga–Zn oxide (In:Ga:Zn = 5:1:3)", "cell": {"name": "cell 3, site 164", "atoms_with_no_defect": "In40 Ga8 Zn24 O96", "side_Å": 12.96, "film's_density_g/cm³": 6.31}, "charge": "−1", "hydrogen_is": "H on metal", "atoms_within_4_Å_of_the_defect_or_described_below,_by_their_numbers_in_this_cell,_xyz_in_Å": "H 168: 0.00 0.00 0.00; In 5: -0.69 -0.75 -1.44; Ga 42: 1.74 1.00 0.39; O 90: 1.45 1.49 -1.37; O 91: 2.20 -0.77 1.02; O 160: -0.37 -0.67 2.47; Ga 44: -0.72 1.11 2.29; O 98: 0.84 1.92 1.69; O 137: -1.95 1.67 1.05; Zn 64: 1.95 -1.90 -0.65; O 120: -1.36 -2.45 -0.10; O 146: 1.05 -1.49 -2.37; O 72: -2.88 -0.05 -0.84; O 164: -1.10 0.83 -2.88; In 21: -2.36 1.96 -1.48; In 0: -1.14 -2.55 2.03; Zn 59: -3.50 0.51 0.90; In 39: 2.24 0.30 -2.88; In 34: 1.64 -0.99 3.20; O 78: 3.53 1.43 0.54; O 136: 3.48 -0.82 -1.47; O 148: 1.53 -3.60 0.11; O 132: -1.85 -1.89 -2.88", "about_this_form": ["This form came from a search for H on metal, which usually isn't the lowest at this charge: in r²SCAN a hydroxyl beside a metal–metal bond is often lower."], "nuclei": [{"nucleus": "²H of atom 168", "is": "an H on metal", "neighbours_(and_how_many_O_each_metal_has)": "In at 1.76 Å (5 O), Ga at 2.04 Å (4 O); nearest O at 2.49 and 2.54 Å", "C_Q_MHz": {"r²SCAN": 0.063, "LAK": 0.066, "HSE06": 0.065}, "η": {"r²SCAN": 0.2, "LAK": 0.21, "HSE06": 0.21}}, {"nucleus": "¹⁷O of atom 90", "is": "the most changed O within 4 Å", "neighbours_(and_how_many_O_each_metal_has)": "Ga at 1.86 Å (4 O), In at 2.08 Å (5 O), In at 2.15 Å (6 O)", "from_the_defect_Å": 2.49, "in_the_perfect_film": "Ga at 1.83 Å (4 O), In at 2.20 Å (6 O), In at 2.24 Å (6 O)", "moved_from_there_Å": 0.95, "in_the_perfect_film_in_r²SCAN": {"C_Q_MHz": 3.52, "η": 0.11}, "C_Q_MHz": {"r²SCAN": 5.46, "LAK": 5.08, "HSE06": 5.73}, "η": {"r²SCAN": 0.32, "LAK": 0.34, "HSE06": 0.31}}, {"nucleus": "¹¹⁵In of atom 5", "is": "the nearest metal to an H on metal", "neighbours": "O at 2.11, 2.18, 2.18, 2.27 and 2.38 Å; H at 1.76 Å; nearest metal Zn at 2.98 Å", "from_the_defect_Å": 1.76, "in_the_perfect_film": "O at 2.09, 2.16, 2.20, 2.22, 2.22 and 2.23 Å; nearest metal In at 2.99 Å", "moved_from_there_Å": 0.08, "in_the_perfect_film_in_r²SCAN": {"C_Q_MHz": 151, "η": 0.84}, "C_Q_MHz": {"r²SCAN": -287, "LAK": -286, "HSE06": -301}, "η": {"r²SCAN": 0.34, "LAK": 0.34, "HSE06": 0.36}}], "other_atoms_within_4_Å": {"columns": "the atom (and its neighbours), its distance from the defect in Å, C_Q in MHz in the perfect film in r²SCAN, the same here in r²SCAN, LAK and HSE06, and η here in r²SCAN", "rows": ["Ga 42 (4 O and 1 H, was 4 O) 2.04 13.9 14.1 14.2 14.5 0.25", "O 91 (In2GaZn) 2.54 2.03 2.62 2.48 2.67 0.39", "O 160 (In2Ga) 2.58 5.48 6.26 5.90 6.48 0.32", "Ga 44 (4 O) 2.64 -11.2 -11.1 -11.1 -11.4 0.21", "O 98 (Ga2Zn) 2.69 4.42 4.66 4.32 4.85 0.37", "O 137 (InGaZn2, was GaZn2) 2.77 -3.16 -3.04 -2.90 -3.20 0.43", "Zn 64 (4 O) 2.80 34.0 32.9 33.6 33.1 0.40", "O 120 (In4) 2.81 2.30 -2.45 -2.33 -2.56 0.87", "O 146 (In2Zn2) 2.99 -3.06 -2.64 -2.49 -2.69 0.27", "O 72 (In4Zn, was In3Zn) 3.00 3.65 3.25 3.08 3.42 0.31", "O 164 (In3Ga) 3.19 -2.33 -3.14 -3.02 -3.25 0.24", "In 21 (6 O, was 5 O) 3.40 233 250 246 263 0.88", "In 0 (5 O) 3.45 -163 -149 -147 -157 0.97", "Zn 59 (4 O) 3.65 27.4 29.0 29.3 29.5 0.85", "In 39 (5 O, was 6 O) 3.66 215 -167 -165 -176 0.90", "In 34 (6 O) 3.72 208 196 193 207 0.88", "O 78 (In2Ga) 3.85 4.15 5.41 4.95 5.68 0.33", "O 136 (In3Zn) 3.86 2.82 2.77 2.56 2.96 0.49", "O 148 (In2Zn) 3.91 3.32 3.73 3.44 4.00 0.78", "O 132 (In3Zn) 3.91 2.77 2.77 2.69 2.85 0.17"]}, "run_times": ["r²SCAN ground state, with core levels and field gradients, in VASP, 2 runs (168 to 169 atoms): 543 to 600 s each on 16 vCPUs (Intel Xeon).", "LAK ground state, with core levels and field gradients, in VASP (169 atoms): 1,213 s on 16 vCPUs (Intel Xeon).", "HSE06 ground state, with core levels and field gradients, in VASP (169 atoms): 3,540 s on 16 vCPUs (AMD EPYC)."]}